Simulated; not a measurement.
{"series": "Selective deposition: Mo(MeCp)(CO)₂(NO) [dicarbonyl(methylcyclopentadienyl)(nitrosyl)molybdenum], after each inhibitor, on two surfaces. The first is bare TiN(100), and the second is amorphous SiO₂ with 4.1 OH per nm²", "what_changes": "the inhibitor", "about": "These values are gathered from the members' own records, and the series may have further members that aren't given here. A pair of members is compared in the methods that have both. The methods disagree on it if two put it in opposite orders, each by more than any stated margin, and it's otherwise too close to tell if one is within that margin. Signs are counted likewise. A percentage is null where the mean size is within the margin. Agreement between methods doesn't show that they're right.", "quantities": [{"quantity": "the inhibitor's binding energy on the first clean surface less that on the second, in eV, which is negative where the first binds it more strongly", "methods_and_checks": ["Plane-wave PAW DFT, on periodic slabs. Learned potentials quenched any glass and proposed the poses and paths, and r²SCAN+rVV10 refined the lowest, so it gives the structures, bond lengths and charges. The other functionals' energies are single points on those structures, with hybrids only where the slab has a gap. A lower pose or path may exist, and only a few sorts of first reaction were searched. This method's transition states missed our check against measurements: r²SCAN+rVV10 put 18 of 19, mostly of small molecules on silicon and metals, lower against the gas than experiments do, and was off by 0.38 eV on average (76% of their mean size, or 3.7 decades in a rate at 250 °C), and rev-vdW-DF2 by 0.30 eV (59%). A second check judged r²SCAN+rVV10's mean errors by pass marks that we fixed beforehand. Its measurements are mostly of small molecules, and its desorptions mostly of weakly bound ones, near 200 K. The 55 free-energy barriers to desorption from metals were 22% off, mostly too high, which passes, but is no better than guessing one value for all (rev-vdW-DF2 was 30% off, mostly too low, and misses). Without Au and Ag r²SCAN+rVV10's error is 32%, which would miss. The 31 on bare oxides and graphite were 18% off, which passes (rev-vdW-DF2 was 29% off, and misses). The 20 prefactors of desorption were 1.5 decades off, mostly too high, which only just passes, but is no better than guessing one value for all. The 16 free-energy barriers to a first reaction on metals were 26% off, mostly too low, which misses (rev-vdW-DF2 was 26% off, mostly too low, and misses). The 14 free-energy barriers to a layer's decomposition on metals were 51% off, mostly too high, which misses, and is no better than guessing one value for all (rev-vdW-DF2 was 50% off, and misses). The worst was four times too high, in a perfect layer that left its fragments no free site, and 3 more layers gave no value. The 10 chances that a precursor reacts at a collision were 4.2 decades off, too high in 8, which misses, and is no better than guessing one value for all (rev-vdW-DF2 was 4.0 decades off, too high in 8, and misses). About half of those references are our estimates from the dose that saturates a face, whereas the calculation is for its best site. The 12 chances that H₂ or CH₄ reacts at a collision with a metal were 1.6 decades off, too high in 12, which passes (rev-vdW-DF2 was 1.0 decades off, too high in 10, and passes). The 43 full layers' densities were 27% off, which misses. On metals the outcome was right for 42 of 43 molecules that react on heating, and 18 of 27 that leave whole, which misses. Another 5 of its slowest cases hadn't ended. No rate was checked for a precursor of Mo, Ru or Hf, on a native oxide, or for any precursor on a layer. These are calculated steps on ideal slabs, and no forecast of whether or where a film grows, even where the methods agree. A rule that we built on such steps called 22 of 50 published cases of selective deposition rightly (44%), where always saying “no selectivity” gets 25."], "members": [{"member": "AcOH [acetic acid]", "note": "Its binding on TiN(100) has these doubts. The program warned of the electronic state or energy of the bound molecule (density in vacuum).", "r²SCAN+rVV10": -0.11, "rev-vdW-DF2": 0.0, "optB88-vdW": 0.07}, {"member": "BuSH [butanethiol]", "r²SCAN+rVV10": -0.12, "rev-vdW-DF2": -0.03, "optB88-vdW": 0.07}, {"member": "Hacac [acetylacetone (enol)]", "r²SCAN+rVV10": -1.04, "rev-vdW-DF2": -0.64, "optB88-vdW": -0.62}, {"member": "SiMe₃(NMe₂) [(dimethylamino)trimethylsilane]", "r²SCAN+rVV10": -0.13, "rev-vdW-DF2": 0.08, "optB88-vdW": 0.14}, {"member": "aniline", "r²SCAN+rVV10": -0.22, "rev-vdW-DF2": -0.13, "optB88-vdW": -0.01}]}]}